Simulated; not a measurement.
{"series": "on Si(100)-(2×1), with one H on each dimer atom: InL₃ binds at Si–H and loses L as HL", "what_changes": "the ligand L", "about": "These values are gathered from the members' own records, and the series may have further members that aren't given here. A pair of members is compared in the methods that have both. The methods disagree on it if two put it in opposite orders, each by more than any stated margin, and it's otherwise too close to tell if one is within that margin. Signs are counted likewise. A percentage is null where the mean size is within the margin. Agreement between methods doesn't show that they're right.", "quantities": [{"quantity": "the barrier from the lowest earlier minimum on the surface to the saddle, in eV", "methods_and_checks": ["Plane-wave PAW DFT on slabs in VASP 6.6.1, with no zero-point terms. A learned potential proposed the structures, r²SCAN+rVV10 converged them, and any other method is a single point on those. This sort of step hasn't been checked against measurements. Where 17 of our saddles' energies from the gas were set against experiments, mostly for small molecules on silicon and metals, r²SCAN+rVV10 was off by 0.38 eV on average (70% of their mean size), and too low in 16. On the same structures the error was 0.30 eV (55%) in rev-vdW-DF2, 0.28 eV (51%) in RPBE. These checks, and any counts of repeated searches, are from calculations in our DFT code, another code. On our DFT code's structures for 81 cases, VASP's barriers and energies differed from that code's by a mean 0.016 eV in r²SCAN+rVV10 (1.4% of their mean size), by 0.009 eV or less in HSE06-D3(BJ) and RPBE (under 1%), and by 0.031 eV in rev-vdW-DF2 (3%). In the 38 quickest of 64 cases that were repeated whole, r²SCAN+rVV10's values differed by a median 0.013 eV (1%). But three of those searches ended with another path or site, and had values up to fourfold, or 1.5 eV, apart. RPBE has no dispersion term, so can put a state that dispersion binds, as it does a large adsorbed molecule, far too high. The methods' agreement is therefore also counted without it. A value “on a cluster” is a hybrid's on the slab, corrected to the named method on a cluster that is cut from it, and so isn't independent of that hybrid's."], "members": [{"member": "Cl (monomer)", "note": "Its own record lists a doubt.", "r²SCAN+rVV10": 1.06, "HSE06-D3(BJ)": 1.09, "rev-vdW-DF2": 0.94, "RPBE": 1.12, "ωB97M-V on a cluster": 1.35}, {"member": "Et", "r²SCAN+rVV10": 0.87, "HSE06-D3(BJ)": 0.93, "rev-vdW-DF2": 0.83, "RPBE": 1.12, "ωB97M-V on a cluster": 1.2}, {"member": "acac", "note": "Its own record lists a doubt.", "r²SCAN+rVV10": 1.68, "HSE06-D3(BJ)": 1.76, "rev-vdW-DF2": 1.55, "RPBE": 2.33, "ωB97M-V on a cluster": 1.93}], "agreement": {"margin": 0.03, "all methods but RPBE and ωB97M-V on a cluster": {"on_each_member's_sign": {"agree": 3, "disagree": 0}, "on_each_pair's_order": {"agree": 3, "disagree": 0}}, "all methods": {"on_each_member's_sign": {"agree": 3, "disagree": 0}, "on_each_pair's_order": {"agree": 2, "disagree": 0, "too_close_to_tell": 1}}, "HSE06-D3(BJ) against r²SCAN+rVV10": {"on_each_member's_sign": {"agree": 3, "disagree": 0}, "on_each_pair's_order": {"agree": 3, "disagree": 0}, "mean_difference": 0.0567, "mean_absolute_difference_as_percent_of_the_mean_size": 4.7, "mean_absolute_difference_in_changes_between_members_as_percent_of_their_mean_size": 6.2}, "rev-vdW-DF2 against r²SCAN+rVV10": {"on_each_member's_sign": {"agree": 3, "disagree": 0}, "on_each_pair's_order": {"agree": 3, "disagree": 0}, "mean_difference": -0.0967, "mean_absolute_difference_as_percent_of_the_mean_size": 8.0, "mean_absolute_difference_in_changes_between_members_as_percent_of_their_mean_size": 11.1}, "RPBE against r²SCAN+rVV10": {"on_each_member's_sign": {"agree": 3, "disagree": 0}, "on_each_pair's_order": {"agree": 2, "disagree": 0, "too_close_to_tell": 1}, "mean_difference": 0.32, "mean_absolute_difference_as_percent_of_the_mean_size": 26.6, "mean_absolute_difference_in_changes_between_members_as_percent_of_their_mean_size": 72.8}, "ωB97M-V on a cluster against r²SCAN+rVV10": {"on_each_member's_sign": {"agree": 3, "disagree": 0}, "on_each_pair's_order": {"agree": 3, "disagree": 0}, "mean_difference": 0.29, "mean_absolute_difference_as_percent_of_the_mean_size": 24.1, "mean_absolute_difference_in_changes_between_members_as_percent_of_their_mean_size": 9.9}}}, {"quantity": "the largest rise on the whole way from the reactants to the products, any desorption included, in eV", "methods_and_checks": ["Plane-wave PAW DFT on slabs in VASP 6.6.1, with no zero-point terms. A learned potential proposed the structures, r²SCAN+rVV10 converged them, and any other method is a single point on those. This sort of step hasn't been checked against measurements. Where 17 of our saddles' energies from the gas were set against experiments, mostly for small molecules on silicon and metals, r²SCAN+rVV10 was off by 0.38 eV on average (70% of their mean size), and too low in 16. On the same structures the error was 0.30 eV (55%) in rev-vdW-DF2, 0.28 eV (51%) in RPBE. These checks, and any counts of repeated searches, are from calculations in our DFT code, another code. On our DFT code's structures for 81 cases, VASP's barriers and energies differed from that code's by a mean 0.016 eV in r²SCAN+rVV10 (1.4% of their mean size), by 0.009 eV or less in HSE06-D3(BJ) and RPBE (under 1%), and by 0.031 eV in rev-vdW-DF2 (3%). In the 38 quickest of 64 cases that were repeated whole, r²SCAN+rVV10's values differed by a median 0.013 eV (1%). But three of those searches ended with another path or site, and had values up to fourfold, or 1.5 eV, apart. RPBE has no dispersion term, so can put a state that dispersion binds, as it does a large adsorbed molecule, far too high. The methods' agreement is therefore also counted without it. A value “on a cluster” is a hybrid's on the slab, corrected to the named method on a cluster that is cut from it, and so isn't independent of that hybrid's."], "members": [{"member": "Cl (monomer)", "note": "Its own record lists a doubt.", "r²SCAN+rVV10": 1.06, "HSE06-D3(BJ)": 1.09, "rev-vdW-DF2": 0.94, "RPBE": 1.36, "ωB97M-V on a cluster": 1.35}, {"member": "Et", "r²SCAN+rVV10": 0.87, "HSE06-D3(BJ)": 0.93, "rev-vdW-DF2": 0.83, "RPBE": 1.55, "ωB97M-V on a cluster": 1.2}, {"member": "acac", "note": "Its own record lists a doubt.", "r²SCAN+rVV10": 1.68, "HSE06-D3(BJ)": 1.76, "rev-vdW-DF2": 1.55, "RPBE": 2.95, "ωB97M-V on a cluster": 1.93}], "agreement": {"margin": 0.03, "all methods but RPBE and ωB97M-V on a cluster": {"on_each_member's_sign": {"agree": 3, "disagree": 0}, "on_each_pair's_order": {"agree": 3, "disagree": 0}}, "all methods": {"on_each_member's_sign": {"agree": 3, "disagree": 0}, "on_each_pair's_order": {"agree": 2, "disagree": 1}}, "HSE06-D3(BJ) against r²SCAN+rVV10": {"on_each_member's_sign": {"agree": 3, "disagree": 0}, "on_each_pair's_order": {"agree": 3, "disagree": 0}, "mean_difference": 0.0567, "mean_absolute_difference_as_percent_of_the_mean_size": 4.7, "mean_absolute_difference_in_changes_between_members_as_percent_of_their_mean_size": 6.2}, "rev-vdW-DF2 against r²SCAN+rVV10": {"on_each_member's_sign": {"agree": 3, "disagree": 0}, "on_each_pair's_order": {"agree": 3, "disagree": 0}, "mean_difference": -0.0967, "mean_absolute_difference_as_percent_of_the_mean_size": 8.0, "mean_absolute_difference_in_changes_between_members_as_percent_of_their_mean_size": 11.1}, "RPBE against r²SCAN+rVV10": {"on_each_member's_sign": {"agree": 3, "disagree": 0}, "on_each_pair's_order": {"agree": 2, "disagree": 1}, "mean_difference": 0.75, "mean_absolute_difference_as_percent_of_the_mean_size": 62.3, "mean_absolute_difference_in_changes_between_members_as_percent_of_their_mean_size": 119.8}, "ωB97M-V on a cluster against r²SCAN+rVV10": {"on_each_member's_sign": {"agree": 3, "disagree": 0}, "on_each_pair's_order": {"agree": 3, "disagree": 0}, "mean_difference": 0.29, "mean_absolute_difference_as_percent_of_the_mean_size": 24.1, "mean_absolute_difference_in_changes_between_members_as_percent_of_their_mean_size": 9.9}}}, {"quantity": "the saddle's energy from the gas, in eV", "methods_and_checks": ["Plane-wave PAW DFT on slabs in VASP 6.6.1, with no zero-point terms. A learned potential proposed the structures, r²SCAN+rVV10 converged them, and any other method is a single point on those. This sort of step hasn't been checked against measurements. Where 17 of our saddles' energies from the gas were set against experiments, mostly for small molecules on silicon and metals, r²SCAN+rVV10 was off by 0.38 eV on average (70% of their mean size), and too low in 16. On the same structures the error was 0.30 eV (55%) in rev-vdW-DF2, 0.28 eV (51%) in RPBE. These checks, and any counts of repeated searches, are from calculations in our DFT code, another code. On our DFT code's structures for 81 cases, VASP's barriers and energies differed from that code's by a mean 0.016 eV in r²SCAN+rVV10 (1.4% of their mean size), by 0.009 eV or less in HSE06-D3(BJ) and RPBE (under 1%), and by 0.031 eV in rev-vdW-DF2 (3%). In the 38 quickest of 64 cases that were repeated whole, r²SCAN+rVV10's values differed by a median 0.013 eV (1%). But three of those searches ended with another path or site, and had values up to fourfold, or 1.5 eV, apart. RPBE has no dispersion term, so can put a state that dispersion binds, as it does a large adsorbed molecule, far too high. The methods' agreement is therefore also counted without it. A value “on a cluster” is a hybrid's on the slab, corrected to the named method on a cluster that is cut from it, and so isn't independent of that hybrid's."], "members": [{"member": "Cl (monomer)", "note": "Its own record lists a doubt.", "r²SCAN+rVV10": 0.33, "HSE06-D3(BJ)": 0.19, "rev-vdW-DF2": 0.25, "RPBE": 1.36, "ωB97M-V on a cluster": 0.54}, {"member": "Et", "r²SCAN+rVV10": 0.17, "HSE06-D3(BJ)": 0.1, "rev-vdW-DF2": 0.14, "RPBE": 1.55, "ωB97M-V on a cluster": 0.42}, {"member": "acac", "note": "Its own record lists a doubt.", "r²SCAN+rVV10": 0.9, "HSE06-D3(BJ)": 0.81, "rev-vdW-DF2": 0.76, "RPBE": 2.95, "ωB97M-V on a cluster": 1.02}], "agreement": {"margin": 0.03, "all methods but RPBE and ωB97M-V on a cluster": {"on_each_member's_sign": {"agree": 3, "disagree": 0}, "on_each_pair's_order": {"agree": 3, "disagree": 0}}, "all methods": {"on_each_member's_sign": {"agree": 3, "disagree": 0}, "on_each_pair's_order": {"agree": 2, "disagree": 1}}, "HSE06-D3(BJ) against r²SCAN+rVV10": {"on_each_member's_sign": {"agree": 3, "disagree": 0}, "on_each_pair's_order": {"agree": 3, "disagree": 0}, "mean_difference": -0.1, "mean_absolute_difference_as_percent_of_the_mean_size": 21.4, "mean_absolute_difference_in_changes_between_members_as_percent_of_their_mean_size": 9.6}, "rev-vdW-DF2 against r²SCAN+rVV10": {"on_each_member's_sign": {"agree": 3, "disagree": 0}, "on_each_pair's_order": {"agree": 3, "disagree": 0}, "mean_difference": -0.0833, "mean_absolute_difference_as_percent_of_the_mean_size": 17.9, "mean_absolute_difference_in_changes_between_members_as_percent_of_their_mean_size": 15.1}, "RPBE against r²SCAN+rVV10": {"on_each_member's_sign": {"agree": 3, "disagree": 0}, "on_each_pair's_order": {"agree": 2, "disagree": 1}, "mean_difference": 1.49, "mean_absolute_difference_as_percent_of_the_mean_size": 318.6, "mean_absolute_difference_in_changes_between_members_as_percent_of_their_mean_size": 139.7}, "ωB97M-V on a cluster against r²SCAN+rVV10": {"on_each_member's_sign": {"agree": 3, "disagree": 0}, "on_each_pair's_order": {"agree": 3, "disagree": 0}, "mean_difference": 0.193, "mean_absolute_difference_as_percent_of_the_mean_size": 41.4, "mean_absolute_difference_in_changes_between_members_as_percent_of_their_mean_size": 17.8}}}, {"quantity": "the adsorption energy, in eV", "methods_and_checks": ["Plane-wave PAW DFT on slabs in VASP 6.6.1, with no zero-point terms. A learned potential proposed the structures, r²SCAN+rVV10 converged them, and any other method is a single point on those. This sort of step hasn't been checked against measurements. Where 17 of our saddles' energies from the gas were set against experiments, mostly for small molecules on silicon and metals, r²SCAN+rVV10 was off by 0.38 eV on average (70% of their mean size), and too low in 16. On the same structures the error was 0.30 eV (55%) in rev-vdW-DF2, 0.28 eV (51%) in RPBE. These checks, and any counts of repeated searches, are from calculations in our DFT code, another code. On our DFT code's structures for 81 cases, VASP's barriers and energies differed from that code's by a mean 0.016 eV in r²SCAN+rVV10 (1.4% of their mean size), by 0.009 eV or less in HSE06-D3(BJ) and RPBE (under 1%), and by 0.031 eV in rev-vdW-DF2 (3%). In the 38 quickest of 64 cases that were repeated whole, r²SCAN+rVV10's values differed by a median 0.013 eV (1%). But three of those searches ended with another path or site, and had values up to fourfold, or 1.5 eV, apart. RPBE has no dispersion term, so can put a state that dispersion binds, as it does a large adsorbed molecule, far too high. The methods' agreement is therefore also counted without it. A value “on a cluster” is a hybrid's on the slab, corrected to the named method on a cluster that is cut from it, and so isn't independent of that hybrid's."], "members": [{"member": "Cl (monomer)", "note": "Its own record lists a doubt.", "r²SCAN+rVV10": -0.74, "HSE06-D3(BJ)": -0.9, "rev-vdW-DF2": -0.69, "RPBE": 0.24, "ωB97M-V on a cluster": -0.81}, {"member": "Et", "r²SCAN+rVV10": -0.7, "HSE06-D3(BJ)": -0.83, "rev-vdW-DF2": -0.69, "RPBE": 0.43, "ωB97M-V on a cluster": -0.78}, {"member": "acac", "note": "Its own record lists a doubt.", "r²SCAN+rVV10": -0.78, "HSE06-D3(BJ)": -0.94, "rev-vdW-DF2": -0.79, "RPBE": 0.61, "ωB97M-V on a cluster": -0.92}], "agreement": {"margin": 0.03, "all methods but RPBE and ωB97M-V on a cluster": {"on_each_member's_sign": {"agree": 3, "disagree": 0}, "on_each_pair's_order": {"agree": 2, "disagree": 0, "too_close_to_tell": 1}}, "all methods": {"on_each_member's_sign": {"agree": 0, "disagree": 3}, "on_each_pair's_order": {"agree": 0, "disagree": 2, "too_close_to_tell": 1}}, "HSE06-D3(BJ) against r²SCAN+rVV10": {"on_each_member's_sign": {"agree": 3, "disagree": 0}, "on_each_pair's_order": {"agree": 3, "disagree": 0}, "mean_difference": -0.15, "mean_absolute_difference_as_percent_of_the_mean_size": 20.3, "mean_absolute_difference_in_changes_between_members_as_percent_of_their_mean_size": 37.5}, "rev-vdW-DF2 against r²SCAN+rVV10": {"on_each_member's_sign": {"agree": 3, "disagree": 0}, "on_each_pair's_order": {"agree": 2, "disagree": 0, "too_close_to_tell": 1}, "mean_difference": 0.0167, "mean_absolute_difference_as_percent_of_the_mean_size": 3.2, "mean_absolute_difference_in_changes_between_members_as_percent_of_their_mean_size": 75.0}, "RPBE against r²SCAN+rVV10": {"on_each_member's_sign": {"agree": 0, "disagree": 3}, "on_each_pair's_order": {"agree": 1, "disagree": 2}, "mean_difference": 1.17, "mean_absolute_difference_as_percent_of_the_mean_size": 157.7, "mean_absolute_difference_in_changes_between_members_as_percent_of_their_mean_size": 512.5}, "ωB97M-V on a cluster against r²SCAN+rVV10": {"on_each_member's_sign": {"agree": 3, "disagree": 0}, "on_each_pair's_order": {"agree": 2, "disagree": 0, "too_close_to_tell": 1}, "mean_difference": -0.0967, "mean_absolute_difference_as_percent_of_the_mean_size": 13.1, "mean_absolute_difference_in_changes_between_members_as_percent_of_their_mean_size": 87.5}}}, {"quantity": "the reaction energy, in eV", "methods_and_checks": ["Plane-wave PAW DFT on slabs in VASP 6.6.1, with no zero-point terms. A learned potential proposed the structures, r²SCAN+rVV10 converged them, and any other method is a single point on those. This sort of step hasn't been checked against measurements. Where 17 of our saddles' energies from the gas were set against experiments, mostly for small molecules on silicon and metals, r²SCAN+rVV10 was off by 0.38 eV on average (70% of their mean size), and too low in 16. On the same structures the error was 0.30 eV (55%) in rev-vdW-DF2, 0.28 eV (51%) in RPBE. These checks, and any counts of repeated searches, are from calculations in our DFT code, another code. On our DFT code's structures for 81 cases, VASP's barriers and energies differed from that code's by a mean 0.016 eV in r²SCAN+rVV10 (1.4% of their mean size), by 0.009 eV or less in HSE06-D3(BJ) and RPBE (under 1%), and by 0.031 eV in rev-vdW-DF2 (3%). In the 38 quickest of 64 cases that were repeated whole, r²SCAN+rVV10's values differed by a median 0.013 eV (1%). But three of those searches ended with another path or site, and had values up to fourfold, or 1.5 eV, apart. RPBE has no dispersion term, so can put a state that dispersion binds, as it does a large adsorbed molecule, far too high. The methods' agreement is therefore also counted without it. A value “on a cluster” is a hybrid's on the slab, corrected to the named method on a cluster that is cut from it, and so isn't independent of that hybrid's."], "members": [{"member": "Cl (monomer)", "note": "Its own record lists a doubt.", "r²SCAN+rVV10": 0.01, "HSE06-D3(BJ)": -0.23, "rev-vdW-DF2": -0.08, "RPBE": 0.32, "ωB97M-V on a cluster": -0.06}, {"member": "Et", "note": "In RPBE another of its products lies lower.", "r²SCAN+rVV10": -1.45, "HSE06-D3(BJ)": -1.64, "rev-vdW-DF2": -1.45, "RPBE": -0.77}, {"member": "acac", "note": "Its own record lists a doubt.", "r²SCAN+rVV10": -0.15, "HSE06-D3(BJ)": -0.55, "rev-vdW-DF2": -0.36, "RPBE": 0.31, "ωB97M-V on a cluster": -0.29}], "agreement": {"margin": 0.03, "all methods but RPBE and ωB97M-V on a cluster": {"on_each_member's_sign": {"agree": 2, "disagree": 0, "too_close_to_tell": 1}, "on_each_pair's_order": {"agree": 3, "disagree": 0}}, "all methods": {"on_each_member's_sign": {"agree": 1, "disagree": 2}, "on_each_pair's_order": {"agree": 2, "disagree": 0, "too_close_to_tell": 1}}, "HSE06-D3(BJ) against r²SCAN+rVV10": {"on_each_member's_sign": {"agree": 2, "disagree": 0, "too_close_to_tell": 1}, "on_each_pair's_order": {"agree": 3, "disagree": 0}, "mean_difference": -0.277, "mean_absolute_difference_as_percent_of_the_mean_size": 51.6, "mean_absolute_difference_in_changes_between_members_as_percent_of_their_mean_size": 14.4}, "rev-vdW-DF2 against r²SCAN+rVV10": {"on_each_member's_sign": {"agree": 2, "disagree": 0, "too_close_to_tell": 1}, "on_each_pair's_order": {"agree": 3, "disagree": 0}, "mean_difference": -0.1, "mean_absolute_difference_as_percent_of_the_mean_size": 18.6, "mean_absolute_difference_in_changes_between_members_as_percent_of_their_mean_size": 14.4}, "RPBE against r²SCAN+rVV10": {"on_each_member's_sign": {"agree": 1, "disagree": 1, "too_close_to_tell": 1}, "on_each_pair's_order": {"agree": 2, "disagree": 0, "too_close_to_tell": 1}, "mean_difference": 0.483, "mean_absolute_difference_as_percent_of_the_mean_size": 90.1, "mean_absolute_difference_in_changes_between_members_as_percent_of_their_mean_size": 25.3}, "ωB97M-V on a cluster against r²SCAN+rVV10": {"on_each_member's_sign": {"agree": 1, "disagree": 0, "too_close_to_tell": 1}, "on_each_pair's_order": {"agree": 1, "disagree": 0}, "mean_difference": -0.105, "mean_absolute_difference_as_percent_of_the_mean_size": 131.2, "mean_absolute_difference_in_changes_between_members_as_percent_of_their_mean_size": 43.7}}}]}